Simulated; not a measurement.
{"formula": "YMg7Cu5", "space_group": "Imm2", "property": "relaxed structure and formation energy", "method": {"name": "r²SCAN", "program": "dft", "known_error": "On alloys and other crystals with few anions or none in our tests, it missed measured formation enthalpies by 0.05 eV per atom and volumes by 1.5% on average. Its competing phases and elements may have used any of our builds. Put on one zero, their energies agreed within 0.13 meV per atom in nine of ten, but about one magnetic run in fifty ended in another state."}, "notes": ["A learned potential took the relaxation's first steps, and DFT finished it. No distortion of lower symmetry was looked for, except any that an order of spins or orbitals brings, so the crystal may be unstable against one.", "The hull is built from a list of measured and predicted phases of these elements, in the same method. Most of those were relaxed by a learned potential and then loosely by DFT, which in a few left the potential's cell as it was.", "In our tests the cohesive energies of 22 transition metals missed by 0.4 eV per atom on average, and a compound carries its elements' errors in proportion.", "The states at the Fermi level are averaged over about 0.1 eV.", "A label such as Mg1 counts that element's sites, in the structure's order.", "The formation energy is relative to hcp Y (ferromagnetic in r²SCAN, unlike the real metal; the moments lower that metal by about 40 meV per Y atom), hcp Mg and fcc Cu.", "Our list of phases has no other structure of this formula, so none was compared."], "values": {"formation_energy_eV_per_atom": -0.084, "energy_above_hull_meV_per_atom": 51, "cohesive_energy_eV_per_atom": 2.82, "band_gap_eV": 0.0, "states_at_fermi_level_per_eV_per_atom": 0.45, "unenhanced_sommerfeld_coefficient_mJ_per_K2_per_mol_of_atoms": 1.07, "density_g_per_cm3": 4.21, "volume_Å3_per_atom": 17.49, "magnetic_order": "none", "dimensions_of_bonding": 3, "is_polar": true, "nearest_neighbours_Å": {"Cu–Cu": 2.57, "Mg–Cu": 2.63, "Mg–Mg": 2.81, "Y–Mg": 3.03}, "neighbours": {"Y": "10 Mg at 3.03 to 3.52 Å and 6 Cu (2 at 3.19 and 4 at 3.28 Å)", "Mg1": "6 Cu (4 at 2.77 and 2 at 2.91 Å), 7 Mg (1 at 2.96, 2 at 3.09 and 4 at 3.25 Å) and 1 Y at 3.03 Å", "Mg2": "9 Mg at 2.81 to 3.48 Å, 4 Cu at 2.84 Å and 1 Y at 3.31 Å", "Mg3": "4 Cu at 2.74 Å, 6 Mg (2 at 2.81, 2 at 2.84 and 2 at 3.08 Å) and 2 Y at 3.52 Å [distorted icosahedron]", "Mg4": "5 Cu (2 at 2.63, 1 at 2.76 and 2 at 2.79 Å), 5 Mg at 2.84 to 3.15 Å and 2 Y at 3.25 Å", "Mg5": "5 Cu (2 at 2.72, 1 at 2.84 and 2 at 2.91 Å), 8 Mg at 2.90 to 3.48 Å and 1 Y at 3.21 Å", "Cu1": "4 Cu at 2.62 Å, 6 Mg (2 at 2.76, 2 at 2.84 and 2 at 2.91 Å) and 2 Y at 3.19 Å [distorted icosahedron]", "Cu2": "3 Cu (1 at 2.57, 1 at 2.62 and 1 at 2.70 Å), 7 Mg at 2.63 to 2.91 Å and 1 Y at 3.28 Å"}, "lowest_mixture_of_other_formulas": [{"formula": "Mg2Cu", "space_group": "Fddd", "share_of_atoms": 0.569, "formation_energy_eV_per_atom": -0.095, "structure_is_from": "the Materials Project"}, {"formula": "YMgCu4", "space_group": "F-43m", "share_of_atoms": 0.236, "formation_energy_eV_per_atom": -0.224, "structure_is_from": "the Materials Project"}, {"formula": "Y5Mg16Cu5", "space_group": "Cmcm", "share_of_atoms": 0.195, "formation_energy_eV_per_atom": -0.143, "structure_is_from": "the Materials Project"}], "energy_above_that_mixture_meV_per_atom": 51}, "structure": {"cell": {"a": 5.274, "b": 9.269, "c": 9.303}, "sites": [["Y", "2a", 0, 0, 0], ["Mg", "2a", 0, 0, 0.3257], ["Mg", "2a", 0, 0, 0.6437], ["Mg", "2b", 0, 0.5, 0.249], ["Mg", "4d", 0, 0.2967, 0.4776], ["Mg", "4d", 0, 0.3434, 0.9564], ["Cu", "2b", 0, 0.5, 0.6936], ["Cu", "8e", 0.244, 0.2411, 0.2172]], "relaxed_in": "r²SCAN", "before_relaxation": {"source": "a calculated one from the Alexandria database", "space_group": "Imm2", "cell": {"a": 5.321, "b": 9.331, "c": 9.355}, "sites": [["Y", "2a", 0, 0, 0], ["Mg", "2a", 0, 0, 0.3271], ["Mg", "2a", 0, 0, 0.6452], ["Mg", "2b", 0, 0.5, 0.2527], ["Mg", "4d", 0, 0.2974, 0.4812], ["Mg", "4d", 0, 0.3431, 0.9612], ["Cu", "2b", 0, 0.5, 0.6966], ["Cu", "8e", 0.2441, 0.2424, 0.2213]]}}, "notes_on_the_results": {"notes": ["No lower state came from starting with parallel spins."]}, "run_times": {"relaxation_and_ground_state": ["The learned potential PET-MAD, first guess at the structure, which DFT may not use (13 atoms): 13 s on 4 vCPUs (AMD EPYC).", "r²SCAN single point, 4 runs (13 atoms): from 17 s (160 k-points, light settings) to 69 s (160 k-points, spin-polarised, light settings) on 4 vCPUs, summing to 2.4 min.", "r²SCAN single point (13 atoms, 384 k-points): 8 s on 16 vCPUs (AMD EPYC).", "r²SCAN relaxation (13 atoms, 160 k-points, 5 steps): 13 s on 16 vCPUs (AMD EPYC).", "r²SCAN single point with band energies (13 atoms, 180 k-points, bands at 204 k-points): 42 s on 16 vCPUs (Intel Xeon).", "Together these used 27 vCPU-minutes."]}}